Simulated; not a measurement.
{"formula": "C8H24La2O20P4", "space_group": "P-1", "property": "band gap under pressure", "method": {"name": "r²SCAN+rVV10, from cells of slightly less and more volume with the shape and atoms relaxed, at 0 K", "program": "dft", "known_error": "In our tests of r²SCAN on nine mostly stiff crystals without moments, the gap's dE/d ln V was on average 1.0 eV from the measured one and its dE/dP 7 meV per GPa, though a soft crystal's error per GPa can be many times that."}, "notes": ["The remaining notes are on the crystal's structure and ground state.", "The gap in r²SCAN+rVV10 is typically 20 to 30% too narrow, by our tests."], "caution": "Some of these results are doubtful; see the notes after them.", "structure": {"cell": {"a": 6.216, "b": 9.733, "c": 10.36, "alpha": 98.67, "beta": 103.69, "gamma": 108.49}, "sites": [["La", "2i", 0.2371, 0.0268, 0.339], ["H", "2i", 0.0905, 0.6762, 0.7957], ["H", "2i", 0.1078, 0.3627, 0.343], ["H", "2i", 0.2155, 0.2271, 0.1024], ["H", "2i", 0.092, 0.5179, 0.6603], ["H", "2i", 0.0902, 0.3351, 0.8599], ["H", "2i", 0.1604, 0.4918, 0.0863], ["H", "2i", 0.2708, 0.9152, 0.8729], ["H", "2i", 0.2548, 0.7746, 0.5237], ["H", "2i", 0.3188, 0.8512, 1.0043], ["H", "2i", 0.4178, 0.1626, 0.1171], ["H", "2i", 0.3477, 0.6655, 0.5978], ["H", "2i", 0.4087, 0.6355, 0.2983], ["C", "2i", 0.2708, 0.4065, 0.9205], ["C", "2i", 0.3096, 0.4957, 0.0482], ["C", "2i", 0.4311, 0.3169, 0.7321], ["C", "2i", 0.4616, 0.41, 0.8701], ["P", "2i", 0.1826, 0.3139, 0.5961], ["P", "2i", 0.4073, 0.1255, 0.733], ["O", "2i", 0.0356, 0.4095, 0.2761], ["O", "2i", 0.0475, 0.7793, 0.3819], ["O", "2i", 0.1903, 0.0487, 0.7763], ["O", "2i", 0.2075, 0.2598, 0.4572], ["O", "2i", 0.1993, 0.4793, 0.6102], ["O", "2i", 0.2669, 0.1527, 0.1375], ["O", "2i", 0.3051, 0.8328, 0.9055], ["O", "2i", 0.3617, 0.8747, 0.1735], ["O", "2i", 0.3672, 0.7699, 0.6058], ["O", "2i", 0.388, 0.0534, 0.5861]], "relaxed_in": "r²SCAN+rVV10", "starting_structure": "a measured one from the Crystallography Open Database"}, "values": {"gap_slope_with_pressure_meV_per_GPa": null, "gap_slope_with_log_volume_eV": null, "least_direct_gap_slope_with_log_volume_eV": null, "hydrostatic_bulk_modulus_GPa": null}, "ground_state": {"method": "r²SCAN+rVV10", "program": "dft", "energy_above_hull_meV_per_atom": 81, "band_gap_eV": 4.52, "magnetic_order": "none"}, "notes_on_the_results": {"notes": ["Under pressure the structure rearranges, with atoms moving by up to 0.35 Å, so the numbers that follow may be far off, and don't count as results. With 2% less and more volume (steps of 0.02 in ln V), and the shape and atoms relaxed, the pressure changes by +0.47 and −0.48 GPa, which is a bulk modulus of 23.8 GPa. Each 1% of volume changes a by 0.43%, b by 0.13% and c by 0.34%, and the angles too. The r²SCAN+rVV10 gap changes by −13 meV when squeezed and by +14 meV when stretched, so dE/d ln V is 0.67 eV and dE/dP is −28.0 meV per GPa. The least direct gap changes by −11 meV when squeezed and by +11 meV when stretched, so its dE/d ln V is 0.55 eV and its dE/dP is −23.0 meV per GPa.", "Its elastic constants didn't settle whether the structure is mechanically stable, and these results are for it with its symmetry kept."]}, "run_times": {"this_property": ["r²SCAN+rVV10 relaxation in a fixed cell, 11 runs (58 atoms, 72 k-points): from 31 s (1 step) to 3.2 min (10 steps) on 16 vCPUs, summing to 21 min.", "r²SCAN+rVV10 single point with band energies, 3 runs (58 atoms, 24 k-points, bands at 79 k-points): 32 to 33 s each on 16 vCPUs (AMD EPYC), summing to 97 s.", "Together these used 6.0 vCPU-hours."]}}